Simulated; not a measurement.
{"formula": "AgIrS2", "space_group": "P6_3/mmc", "property": "relaxed structure and formation energy", "method": {"name": "r²SCAN", "program": "dft", "known_error": "On compounds other than oxides and halides in our tests, it missed measured formation enthalpies by 0.06 eV per atom and volumes by 1.6% on average. Its competing phases and elements may have used any of our builds. Put on one zero, their energies agreed within 0.13 meV per atom in nine of ten, but about one magnetic run in fifty ended in another state."}, "notes": ["A learned potential took the relaxation's first steps, and DFT finished it. No distortion of lower symmetry was looked for, except any that an order of spins or orbitals brings, so the crystal may be unstable against one.", "The values with spin–orbit coupling rest on a further run, with no atom moved. All the others leave it out.", "The hull is built from a list of measured and predicted phases of these elements, in the same method. Most of those were relaxed by a learned potential and then loosely by DFT, which in a few left the potential's cell as it was.", "In our tests the cohesive energies of 22 transition metals missed by 0.4 eV per atom on average, and a compound carries its elements' errors in proportion.", "The formation energy is relative to fcc Ag, fcc Ir and orthorhombic S₈.", "r²SCAN puts Cu's and Ag's filled d levels too high, so such a compound's gap is typically 0.6 to 1.1 eV too narrow, and can close."], "structure": {"cell": {"a": 3.57, "c": 14.207}, "sites": [["Ag", "2c", "1/3", "2/3", 0.25], ["Ir", "2a", 0, 0, 0], ["S", "4f", "1/3", "2/3", 0.0825]], "relaxed_in": "r²SCAN", "before_relaxation": {"source": "a calculated one from the Alexandria database", "space_group": "P6_3/mmc", "cell": {"a": 3.605, "c": 14.266}, "sites": [["Ag", "2c", "1/3", "2/3", 0.25], ["Ir", "2a", 0, 0, 0], ["S", "4f", "1/3", "2/3", 0.0814]]}}, "values": {"formation_energy_eV_per_atom": -0.394, "energy_above_hull_meV_per_atom": 0, "cohesive_energy_eV_per_atom": 4.37, "band_gap_eV": 1.07, "gap_is_direct": false, "least_direct_gap_eV": 1.31, "density_g_per_cm3": 7.71, "volume_Å3_per_atom": 19.6, "magnetic_order": "none", "formation_energy_with_spin_orbit_eV_per_atom": -0.395, "band_gap_with_spin_orbit_eV": 1.09, "least_direct_gap_with_spin_orbit_eV": 1.29, "dimensions_of_bonding": 3, "is_polar": false, "nearest_neighbours_Å": {"Ir–S": 2.37, "Ag–S": 2.38}, "neighbours": {"Ag": "2 S at 2.38 Å (180° apart)", "Ir": "6 S at 2.37 Å [IrS₆ octahedron, angles 82 to 98°]", "S": "3 Ir at 2.37 Å and 1 Ag at 2.38 Å"}, "shortest_distances_of_other_pairs_Å": {"Ag–Ag": 3.57, "Ir–Ir": 3.57}, "lowest_mixture_of_other_formulas": [{"formula": "AgIr4S8", "space_group": "C2/m", "share_of_atoms": 0.812, "formation_energy_eV_per_atom": -0.483, "structure_is_by_analogy": true}, {"formula": "Ag", "share_of_atoms": 0.188}], "energy_above_that_mixture_meV_per_atom": -2}, "notes_on_the_results": {"notes": ["Through its 6 S, Ir shares edges with 6 Ir. That count leaves out Ag.", "Another structure of this formula, one from Alexandria in space group P2_1/m, lies 1 meV per atom below the crystal, which counts as a tie, and has nearly the same volume.", "No moments survive from a start with parallel spins.", "The band gap is indirect, from a point near k = (0.18, 0, 0) to a point near k = (0.3, 0, 0). At their nearest, the two edges' k-points lie 0.24 Å⁻¹ apart. The least direct gap lies at a point near k = (0.27, 0, 0). Here k is in the reciprocal axes of the conventional cell."]}, "run_times": {"relaxation_and_ground_state": ["The learned potential PET-MAD, first guess at the structure, which DFT may not use (8 atoms): 14 s on 4 vCPUs (Intel Xeon).", "r²SCAN single point, 3 runs (8 atoms): from 6 s (72 k-points) to 8 s (363 k-points) on 4 vCPUs (AMD EPYC), summing to 22 s.", "r²SCAN relaxation (8 atoms, 98 k-points, 4 steps): 9 s on 4 vCPUs (AMD EPYC).", "r²SCAN single point with band energies, 2 runs (8 atoms, 98 k-points): 8 s (bands at 39 k-points) and 9 s (bands at 54 k-points) on 4 vCPUs (AMD EPYC).", "r²SCAN+SOC single point with band energies (8 atoms, 72 k-points, bands at 12 k-points): 12 s on 4 vCPUs (AMD EPYC).", "Together these used 4.9 vCPU-minutes."]}}